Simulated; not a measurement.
{"formula": "Ti5ZnAl2", "space_group": "I4/mmm", "property": "plasma frequency and Fermi velocity", "method": {"name": "r²SCAN", "program": "The DFT code and BoltzTraP2 26.3.1", "known_error": "In our tests on 28 metals, its plasma frequencies missed the measured ones by 13% in the median and were mostly too high, most of all in the magnets Fe and FeSn, at 1.7 and 2.6 times the measured."}, "notes": ["BoltzTraP2 interpolated the bands from 157 irreducible k-points. The sums over the Fermi surface are at 300 K, without spin–orbit coupling. The plasma frequency is Drude's, unscreened. All electrons are taken to have one mean free path λ, which isn't calculated. Correlations that make electrons heavier are left out.", "These are the figures of the magnetic order that is given, and can change much with that order."], "caution": "The crystal's structure or ground state is in some doubt; see the notes after the results.", "structure": {"cell": {"a": 4.005, "c": 16.051}, "sites": [["Ti", "2a", 0, 0, 0], ["Ti", "8g", 0, 0.5, 0.1263], ["Zn", "2b", 0, 0, 0.5], ["Al", "4e", 0, 0, 0.2493]], "relaxed_in": "r²SCAN", "starting_structure": "a calculated one from the Alexandria database"}, "values": {"plasma_frequency_eV": 2.97, "rms_fermi_velocity_1e5_m_per_s": 2.33, "resistivity_times_mean_free_path_1e-16_ohm_m2": 14.7, "lowest_plasma_frequency_eV": 2.31, "highest_plasma_frequency_eV": 3.25, "resistivity_times_mean_free_path_along_best_axis_1e-16_ohm_m2": 11.9, "resistivity_times_mean_free_path_along_worst_axis_1e-16_ohm_m2": 27.6, "spin_polarisation_of_current_percent": 17}, "ground_state": {"method": "r²SCAN", "program": "dft", "energy_above_hull_meV_per_atom": 53, "magnetic_order": "ferrimagnetic", "kind_of_order_is_decided_in_this_method": false}, "notes_on_the_results": {"notes": ["The plasma frequency is 3.25 eV in the ab plane and 2.31 along c, with a root mean square of 2.97.", "The resistivity times λ is 11.9 × 10⁻¹⁶ Ω m² in the ab plane and 27.6 along c, with a harmonic mean of 14.7.", "The mean plasma frequency is 2.27 eV for the majority spin and 1.92 eV for the minority spin, which add in squares. In these sums the two spins have 0.40 and 0.60 states per eV and atom, with root-mean-square velocities of 2.80 and 1.95 × 10⁵ m/s. With one relaxation time, the current's spin polarisation is 17%, in favour of the majority spin.", "The remaining notes are on the crystal's structure and ground state.", "The magnetic order is undecided, since the lowest states are too close to rank with confidence. DFT often gives a metal weak moments that the real one lacks, so this one's may not be real."]}, "run_times": {"this_property": ["r²SCAN single point with band energies, 3 runs (8 atoms, 784 k-points, spin-polarised): from 19 s (bands at 60 k-points) to 30 s (bands at 320 k-points) on 16 vCPUs (AMD EPYC), summing to 70 s.", "BoltzTraP2, band interpolation and Boltzmann transport, 2 runs (8 atoms): 4 s (11 bands, 60 irreducible k-points) and 5 s (12 bands, 157 irreducible k-points) on 4 vCPUs (AMD EPYC).", "Together these used 19 vCPU-minutes."]}}